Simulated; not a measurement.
{"formula": "YSiF7", "space_group": "P2_1", "property": "Pockels effect", "method": {"name": "r²SCAN perturbation theory for χ⁽²⁾, the Raman tensors, the Born charges and the vibrations at Γ, in a clamped cell at 0 K and at low optical frequency", "program": "The DFT code, with our own scripts for combining those by Veithen, Gonze and Ghosez's formula", "known_error": "In our tests on ten bulk crystals with gaps over 1.5 eV in r²SCAN, a main entry was typically 16% from the measured one and 0.6 to 1.3 times it, but three or four times off against films of AlN and GaN, and other entries were rougher."}, "notes": ["r is in Voigt's notation, with x along a, y along b and z normal to both. Symmetry gives the entries that aren't listed, and all change sign in the inverted crystal.", "Each largest value is over all polarisations of the light and directions of the field. The field's sense, which isn't given, is the one that makes r positive, and its parts' signs follow that.", "A field E changes the refractive index n by −n³rE/2.", "The electrons' and the ions' parts are given for the six largest entries only.", "The remaining notes are on the crystal's structure and ground state.", "The gap of a halide in r²SCAN is typically 25 to 35% too narrow, by our tests."], "structure": {"cell": {"a": 5.729, "b": 5.166, "c": 7.67, "beta": 101.69}, "sites": [["Y", "2a", 0.1661, 0, 0.1877], ["Si", "2a", 0.3053, 0.0175, 0.7191], ["F", "2a", 0.0842, 0.7999, 0.7123], ["F", "2a", 0.105, 0.263, 0.7017], ["F", "2a", 0.0969, 0.6333, 0.0365], ["F", "2a", 0.2646, 0.0054, 0.4958], ["F", "2a", 0.3514, 0.0349, 0.9439], ["F", "2a", 0.485, 0.281, 0.2628], ["F", "2a", 0.48, 0.7413, 0.2801]], "relaxed_in": "r²SCAN", "starting_structure": "a guess, made by putting other elements into another crystal's structure, and relaxing or resizing it with learned potentials"}, "values": {"largest_r_pm_per_V": 1.11, "largest_n3r_pm_per_V": 3.42, "largest_n3r_over_the_permittivity_along_the_field_pm_per_V": 0.51, "of_the_largest_r": {"light_polarised": "at θ = 54° from z and φ = 0° from x", "field": "along b", "electrons_part_pm_per_V": 0.16, "ions_part_pm_per_V": 0.94, "clamped_permittivity_along_the_field": 6.66, "vibrations_that_give_most": [{"frequency_cm-1": 262, "part_pm_per_V": 0.59, "kinetic_energy": "50% on F and 50% on Y"}, {"frequency_cm-1": 180, "part_pm_per_V": 0.25, "kinetic_energy": "52% on Y and 43% on F"}, {"frequency_cm-1": 683, "part_pm_per_V": 0.24, "kinetic_energy": "54% on Si and 46% on F"}]}, "r_pm_per_V": {"r12": -0.79, "r32": -0.51, "r52": -0.44, "r61": -0.43, "r43": -0.32, "r63": -0.19, "r41": -0.07, "r22": -0.07}, "electrons_parts_pm_per_V": {"r12": -0.1, "r32": -0.05, "r52": -0.09, "r61": -0.1, "r43": -0.05, "r63": -0.09}, "ions_parts_pm_per_V": {"r12": -0.69, "r32": -0.46, "r52": -0.35, "r61": -0.33, "r43": -0.27, "r63": -0.1}, "refractive_indices_for_light_polarised": {"at θ = 58° from z and φ = 180° from x": 1.446, "along b": 1.448, "at θ = 32° from z and φ = 0° from x": 1.458}}, "ground_state": {"method": "r²SCAN", "program": "dft", "energy_above_hull_meV_per_atom": 10, "magnetic_order": "none"}, "notes_on_the_results": {"notes": ["The electrons' response keeps r²SCAN's own gap, which is about 8.6 eV on its k-mesh, though a mesh can miss the band edges. The cell is clamped, as above its acoustic resonances, so the part that a piezoelectric strain adds is left out.", "The product n³r is largest for about the same light and field as r.", "The ratio of n³r to the clamped permittivity along the field is largest for about the same light and field as r.", "The remaining notes are on the crystal's structure and ground state.", "The crystal lies 10 meV per atom above another structure of this formula, one built by analogy with a form of YPtF₇, in space group P2_1/c."]}, "run_times": {"this_property": ["r²SCAN DFPT Raman tensors and χ⁽²⁾ with their ground state (18 atoms, 18 k-points, 48-point k-mesh for the density and further k-points of its own for the field's response): 34 s on 16 vCPUs (AMD EPYC).", "r²SCAN DFPT Γ-point phonons, permittivity and Born charges with their ground state (18 atoms, 48 k-points, further k-points of its own for the field's response): 43 s on 16 vCPUs (AMD EPYC).", "Together these used 21 vCPU-minutes."]}}